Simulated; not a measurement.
{"formula": "UAs2", "space_group": "P4/nmm", "property": "relaxed structure and ground state", "method": {"name": "vdW-DF3-opt2", "program": "VASP 6.6.1", "in_general": "The crystal is relaxed with density functional theory in VASP, a plane-wave PAW code, using vdW-DF3-opt2, a nonlocal van der Waals functional, with spin. DFT starts from a learned potential's guess (PET-MAD or PET-OMat) where that lies near the starting structure, and from the starting structure too where the guess goes far. A few collinear magnetic orders are tried wherever a moment survives, and the relaxation keeps the starting symmetry unless such an order lowers it. All this is at 0 K, for perfectly ordered crystals, without zero-point energy, spin–orbit coupling or a Hubbard U. VASP gives the energies, forces and stresses, and our own optimiser moves the atoms and the cell, with the stress corrected for the finite cutoff.", "caveats": ["The moments on uranium are the spins alone, without the orbital moment, which opposes the spin and is usually as large or larger. The real moments on uranium, and their order, may be quite different, and in many such metals they vanish.", "Spin–orbit coupling, which is left out, splits the 5f bands of uranium, and DFT can miss strong correlation in them, so the real states at the Fermi level may be quite different.", "A partly filled f shell can have several states, which VASP didn't search, so this one may not be the lowest. We haven't tested this functional against measurements on such crystals."]}, "notes": ["The moments on uranium are the spins alone, without the orbital moment, which opposes the spin and is usually as large or larger. The real moments on uranium, and their order, may be quite different, and in many such metals they vanish.", "Uranium has no stable isotope, so this crystal is radioactive.", "A partly filled f shell can have several states, which VASP didn't search, so this one may not be the lowest. We haven't tested this functional against measurements on such crystals."], "values": {"volume_Å3_per_atom": 20.85, "density_g_per_cm3": 10.3, "formation_energy_eV_per_atom": -0.662, "band_gap_eV": 0.0, "magnetic_order": "antiferromagnetic", "net_spin_moment_μB_per_formula_unit": 0.0, "largest_atomic_spin_moment_μB": 1.47}, "structure": {"origin_choice": 2, "cell": {"a": 3.948, "c": 8.026}, "sites": [["U", "2c", 0.25, 0.25, 0.2837], ["As", "2a", 0.75, 0.25, 0], ["As", "2c", 0.25, 0.25, 0.6428]], "relaxed_in": "vdW-DF3-opt2", "starting_structure": "a measured one from the Crystallography Open Database", "before_relaxation": {"space_group": "P4/nmm", "origin_choice": 2, "cell": {"a": 3.954, "c": 8.116}, "sites": [["U", "2c", 0.25, 0.25, 0.2827], ["As", "2a", 0.75, 0.25, 0], ["As", "2c", 0.25, 0.25, 0.641]]}}, "measured": ["Measured at an unlisted temperature: a = 3.954 Å and c = 8.116 Å (Journal de Physique (Paris) 26, 561, 1965; COD 1541347). The relaxed volume is 1.4% smaller. In the measured cell, the relaxed fractional coordinates put every atom within 0.02 Å of its measured place."], "notes_on_the_results": {"notes": ["Relaxed UAs₂: space group P4/nmm, 6 atoms in the primitive cell, 20.85 Å³ per atom, 10.30 g/cm³", "Neighbours: U has 9 As (4 at 2.85, 1 at 2.88 and 4 at 3.01 Å). As1 has 4 As at 2.79 Å and 4 U at 3.01 Å. As2 has 5 U (4 at 2.85 and 1 at 2.88 Å). The shortest U–U distance is 3.95 Å.", "Formation energy: −0.662 eV per atom, from α-U (space group Cmcm) and grey As (space group R-3m).", "Magnetism: undecided, since the lowest states are too close to rank with confidence. One has a net moment of 1.6 μB per formula unit, and the results here are for another, which is antiferromagnetic, with no net moment. Spins are parallel out to 4.45 Å, and opposed in all of the U–U pairs at 5.34 Å and in none at 5.58 Å. The spins form (001) layers 3.5 to 4.6 Å apart, two up and two down. The moments within atomic spheres, whose radii are about 0.4 of each atom's shortest bond and so grow with it, are U ±1.47, As2 ±0.08 μB.", "This is the lowest state found from seven collinear starts. On the structure relaxed from parallel spins, rougher runs with fewer k-points give the states these energies in meV per U, by the share of U–U pairs that are opposed: this order (none at 3.94 Å, none at 4.46 Å and all at 5.34 Å), −4.1; parallel, 0; none at 3.94 Å, all at 4.46 Å and none at 5.34 Å, +11.0; none at 3.94 Å, all at 4.46 Å and all at 5.34 Å, +11.1; all at 3.94 Å, half at 4.46 Å and half at 5.34 Å, +43. With each relaxed and with the full k-points, this state lies 5.1 meV per U below parallel spins. The list leaves out further states, from +52 up.", "Band gap (vdW-DF3-opt2): none, so it is a metal. The density of states at the Fermi level, averaged over about 0.1 eV, is 1.72 per eV per atom. Spin–orbit coupling, which is left out, splits the 5f bands of uranium, and DFT can miss strong correlation in them, so the real states at the Fermi level may be quite different."]}, "run_times": {"this_calculation": ["VASP, vdW-DF3-opt2 single point, 12 runs: from 27 s (6 atoms, 192 k-points, light settings) to 5.2 min (12 atoms, 96 k-points, spin-polarised, light settings) on 16 vCPUs, summing to 25 min.", "The learned potential PET-OMat, finite-difference Hessian to precondition DFT's relaxation, 4 runs: from 8 s to 10 s (both of those: 6 atoms) on 4 vCPUs (AMD EPYC), summing to 36 s.", "VASP, vdW-DF3-opt2 relaxation, 4 runs (spin-polarised): from 3.1 min (6 atoms, 192 k-points, 3 steps) to 16 min (12 atoms, 84 k-points, 4 steps) on 16 vCPUs, summing to 31 min.", "VASP, vdW-DF3-opt2 single point with band energies (12 atoms, 196 k-points, bands at 75 k-points, spin-polarised): 8.0 min on 16 vCPUs (AMD EPYC).", "Together these used 17 vCPU-hours."]}}